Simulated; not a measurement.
{"formula": "BiCuPtS3", "space_group": "P2_12_12_1", "property": "point defect", "of": {"defect": "interstitial H"}, "method": {"name": "r²SCAN supercell at one k-point, searched from several starting structures in PBEsol, corrected for its size, and set against HSE06's band edges", "program": "VASP 6.6.1, with our DFT code for the band edges and the permittivity, and pydefect 0.10.1 for the correction", "known_error": "Hydrogen's levels were 0.07 eV from measured ones on average in eight semiconductors; formation energies were 0.5 eV off for Schottky and Frenkel pairs, nearly all in halides, and a like calculation of neutral oxygen vacancies was 0.8 eV off."}, "notes": ["Charges from +1 to −1 were calculated, in a supercell of 96 atoms whose images lie 12.6 Å apart. There, at one mean-value k-point, away from Γ, VASP relaxed twelve defect structures with PBEsol, and then, with r²SCAN, the best at each charge that the defect held. A relaxation stops, often at its first step in the second functional, once it is predicted to gain under 4 meV more in the first or 8 meV in the second, and that gain is counted. One that runs out of steps may have up to 50 meV left. The size correction (after Kumagai and Oba) uses a static permittivity of 26 to 30 by axis.", "H₂ is taken as no richer than at 1000 K and 1 bar, and all else is at 0 K. Steam and hydrogen's other gaseous compounds are counted only as solids at 0 K, so in a crystal that hydrogen reduces easily the true formation energy is higher.", "Only its likeliest places were calculated, so a lower one may have been missed. Only the nearest neighbours are listed, so longer bonds may be left out.", "The remaining notes are on the crystal's structure and ground state.", "The ground state's band edges weren't searched for again with spin–orbit coupling, so its gap with that may be too wide. The ground state's two gaps alone don't show whether spin–orbit coupling has inverted the bands.", "r²SCAN puts Cu's and Ag's filled d levels too high, so such a compound's gap is typically 0.6 to 1.1 eV too narrow, and can close.", "With spin–orbit coupling a gap in r²SCAN is usually too narrow, unless the bands are inverted, so it needn't be nearer the real one than the gap without."], "values": {"host_band_gap_eV": 1.28, "stable_charges": [1, -1], "transition_levels": [{"charges": "+1/-1", "above_valence_band_eV": 1.07, "below_conduction_band_eV": 0.21}], "formation_energy_with_fermi_level_at_valence_band_top_eV": {"+1": 0.54, "-1": 2.68}, "formation_energy_with_fermi_level_in_mid_gap_eV": 1.18, "growth_for_these_energies": {"favours_the_defect": "most", "chemical_potentials_from_elements_at_0_K_eV": {"H": -0.71}, "in_equilibrium_with": ["H₂ gas at 1000 K and 1 bar"]}}, "structure": {"cell": {"a": 4.951, "b": 7.755, "c": 12.642}, "sites": [["Bi", "4a", 0.0901, 0.1191, 0.1307], ["Cu", "4a", 0.0226, 0.119, 0.4389], ["Pt", "4a", 0.0049, 0.6324, 0.7496], ["S", "4a", 0.2342, 0.6357, 0.9127], ["S", "4a", 0.2392, 0.1266, 0.9109], ["S", "4a", 0.2379, 0.3809, 0.704]], "relaxed_in": "r²SCAN", "starting_structure": "a calculated one from the Materials Project"}, "ground_state": {"method": "r²SCAN", "program": "our DFT code", "energy_above_hull_meV_per_atom": 0, "magnetic_order": "none"}, "notes_on_the_results": {"notes": ["Aligned by the mean electrostatic potential, HSE06's valence-band top lies 0.56 eV below r²SCAN's, and its conduction-band bottom 0.04 eV above r²SCAN's, whose gap is 0.67 eV with the supercell's settings. These values leave out spin–orbit coupling, which narrows the ground state's gap by 0.21 eV. Unless it is said below, a deep level stays put while those edges move, so its depth changes by that edge's shift.", "The level (+1/−1) takes more than one electron at once (negative U), and there the charge 0 lies 0.20 eV higher by a hydrogen-like estimate.", "At a charge of +1, it has 1 S at 1.38 Å, and one Cu atom has moved 0.8 Å away from it. At a charge of −1, it has 1 Pt at 1.70 Å and 1 Bi at 2.00 Å."]}, "run_times": {"this_property": ["Our DFT code, r²SCAN single point (24 atoms, 24 k-points): 28 s on 4 vCPUs (AMD EPYC).", "Our DFT code, HSE06 single point with band energies (24 atoms, 54 k-points, bands at 7 k-points): 7.6 min on 32 vCPUs (AMD EPYC).", "Our DFT code, r²SCAN single point with band energies (24 atoms, 48 k-points, bands at 4 k-points): 53 s on 4 vCPUs (AMD EPYC).", "Our DFT code, r²SCAN DFPT Γ-point phonons, permittivity and Born charges with their ground state (24 atoms, 96 k-points, 288-point k-mesh for the density and further k-points of its own for the field's response): 14 min on 16 vCPUs (AMD EPYC).", "pydefect, finite-size charge corrections, 12 runs: 2 to 3 s each on 4 vCPUs (AMD EPYC), summing to 26 s.", "Its runs, timed or not, include those on the perfect crystal, and any on an element, but not those behind its hull of competing phases."]}}